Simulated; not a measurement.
{"formula": "ScAuAl", "space_group": "P-62c", "property": "electric field gradients and quadrupole couplings", "method": {"name": "r²SCAN", "program": "dft", "known_error": "These runs use's own PAW data, which differ from the ground state's."}, "notes": ["The gradients are for atoms at rest. Vzz is the tensor's principal value of largest size. A coupling is the size of eQVzz/h, for the isotope's tabulated quadrupole moment Q (Stone, IAEA, INDC(NDS)-0833, 2021). A site's number counts its element's sites in the structure's order.", "Spin–orbit coupling is left out, which can move the gradients at and beside Au. In our tests it moved some heavy elements' by next to nothing, and Bi's in Bi₂Se₃ by over half."], "caution": "Some of these results are doubtful; see the notes after them.", "values": {"sites": {"Sc": {"Vzz_1e21_V_per_m2": 1.77, "asymmetry": 0.92, "isotope": "45Sc", "quadrupole_coupling_size_MHz": 9.42, "highest_NQR_line_MHz": 1.83}, "Au1": {"Vzz_1e21_V_per_m2": 18.3, "asymmetry": 0.0, "Vzz_axis": "along c", "isotope": "197Au", "quadrupole_coupling_size_MHz": 241, "highest_NQR_line_MHz": 121}, "Au2": {"Vzz_1e21_V_per_m2": 20.6, "asymmetry": 0.0, "Vzz_axis": "along c", "isotope": "197Au", "quadrupole_coupling_size_MHz": 273, "highest_NQR_line_MHz": 137}, "Al": {"Vzz_1e21_V_per_m2": 1.13, "asymmetry": 0.95, "isotope": "27Al", "quadrupole_coupling_size_MHz": 3.99, "highest_NQR_line_MHz": 1.06}}}, "structure": {"cell": {"a": 7.204, "c": 7.366}, "sites": [["Sc", "6h", 0.0132, 0.4111, 0.25], ["Au", "2b", 0, 0, 0.25], ["Au", "4f", "1/3", "2/3", 0.5185], ["Al", "6g", 0.7408, 0, 0]], "relaxed_in": "r²SCAN", "starting_structure": "a calculated one from the Materials Project"}, "ground_state": {"method": "r²SCAN", "program": "dft", "energy_above_hull_meV_per_atom": 0, "magnetic_order": "none"}, "notes_on_the_results": {"notes": ["At Au1, a coarser mesh of k-points changes the gradient by 7%.", "By Löwdin's projections in the DFT code, Au1's d orbitals hold 9.51 electrons, and dxy + dx²−y² − (dxz + dyz)/2 − dz² is +0.01, with z along the axis of Vzz; Au2's d orbitals hold 9.52 electrons, and dxy + dx²−y² − (dxz + dyz)/2 − dz² is −0.03, with z along the axis of Vzz. These counts move charge from anions to cations, so they compare only between sites with like neighbours, and to about 0.03 electron. A positive imbalance makes Vzz more positive, but uneven p orbitals, which aren't counted, often outweigh it.", "The gradient at Au1 and Au2 is less sure than the known error says. Those of linear gold(I) were 11 to 38% too small, and those of square-planar gold(III) up to 1.9 mm/s off, most of all where the measured one is near zero.", "At Sc and Al, a coarser mesh of k-points may change the gradient by up to a quarter, or by 0.04 × 10²¹ V/m² where it is small.", "Where the asymmetry is near 1, Vzz's sign and axis say little."]}, "run_times": {"this_property": ["r²SCAN single point with electric field gradients (18 atoms, 9×9×9 k-mesh): 76 s on 4 vCPUs (Intel Xeon).", "r²SCAN single point with electric field gradients on a coarser k-mesh as a check (18 atoms, 7×7×7 k-mesh): 65 s on 4 vCPUs (Intel Xeon).", "r²SCAN single point (18 atoms, 7×7×7 k-mesh): 49 s on 4 vCPUs (AMD EPYC).", "Together these used 13 vCPU-minutes."]}}